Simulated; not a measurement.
{"formula": "Sc7Sn3N2", "space_group": "I4/mmm", "property": "electric field gradients and quadrupole couplings", "method": {"name": "r²SCAN", "program": "dft", "known_error": "In our tests on 74 crystals, 83 quadrupole couplings of various elements lay typically 10% from the measured ones, and within 25% four times in five, though small ones can be far off."}, "notes": ["The gradients are for atoms at rest. Vzz is the tensor's principal value of largest size. A coupling is the size of eQVzz/h, for the isotope's tabulated quadrupole moment Q (Stone, IAEA, INDC(NDS)-0833, 2021). A site's number counts its element's sites in the structure's order.", "Spin–orbit coupling is left out, which can move the gradients at and beside Sn. In our tests it moved some heavy elements' by next to nothing, and Bi's in Bi₂Se₃ by over half."], "caution": "Some of these results are doubtful; see the notes after them.", "structure": {"cell": {"a": 4.408, "c": 23.795}, "sites": [["Sc", "2a", 0, 0, 0], ["Sc", "4e", 0, 0, 0.1893], ["Sc", "8g", 0, 0.5, 0.0936], ["Sn", "2b", 0, 0, 0.5], ["Sn", "4e", 0, 0, 0.3161], ["N", "4e", 0, 0, 0.0945]], "relaxed_in": "r²SCAN", "starting_structure": "a calculated one from the Alexandria database"}, "values": {"sites": {"Sc1": {"Vzz_1e21_V_per_m2": -7.15, "asymmetry": 0.0, "Vzz_axis": "along c (towards a neighbouring N)", "isotope": "45Sc", "quadrupole_coupling_size_MHz": 38.0, "highest_NQR_line_MHz": 8.15}, "Sc2": {"Vzz_1e21_V_per_m2": -4.08, "asymmetry": 0.0, "Vzz_axis": "along c (towards a neighbouring N)", "isotope": "45Sc", "quadrupole_coupling_size_MHz": 21.7, "highest_NQR_line_MHz": 4.65}, "Sc3": {"Vzz_1e21_V_per_m2": -7.88, "asymmetry": 0.09, "Vzz_axis": "at right angles to c (towards a neighbouring N)", "isotope": "45Sc", "quadrupole_coupling_size_MHz": 41.9, "highest_NQR_line_MHz": 8.98}, "Sn1": {"Vzz_1e21_V_per_m2": -0.4, "asymmetry": 0.0}, "Sn2": {"Vzz_1e21_V_per_m2": -3.73, "asymmetry": 0.0}, "N": {"Vzz_1e21_V_per_m2": 0.88, "asymmetry": 0.0, "isotope": "14N", "quadrupole_coupling_size_MHz": 0.434, "highest_NQR_line_MHz": 0.326}}}, "ground_state": {"method": "r²SCAN", "program": "dft", "energy_above_hull_meV_per_atom": 15, "magnetic_order": "none"}, "notes_on_the_results": {"notes": ["At Sn1, Sn2 and N, a coarser mesh of k-points may change the gradient by up to a quarter, or by 0.04 × 10²¹ V/m² where it is small."]}, "run_times": {"this_property": ["r²SCAN single point with electric field gradients (12 atoms, 800 k-points): 9 s on 16 vCPUs (AMD EPYC).", "r²SCAN single point with electric field gradients (12 atoms, 512 k-points): 30 s on 4 vCPUs (AMD EPYC).", "Together these used 4.4 vCPU-minutes."]}}